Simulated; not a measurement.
{"formula": "C15H13FN2O3", "space_group": "P-1", "property": "band gap", "method": {"name": "HSE06, without phonons or spin–orbit coupling, but for the values that name the coupling", "program": "dft", "known_error": ""}, "notes": ["HSE06's band edges were sought on its k-mesh, at points where the ground state's bands lie at or near their edges, and where its own levels pointed to a narrower gap. So a place that symmetry doesn't fix is usually taken from those bands, and is only rough.", "Coordinates of k are in the reciprocal axes of the conventional cell."], "structure": {"cell": {"a": 6.969, "b": 7.138, "c": 13.359, "alpha": 101, "beta": 96.38, "gamma": 107.74}, "sites": [["C", "2i", 0.0125, 0.3448, 0.2352], ["C", "2i", 0.0251, 0.9022, 0.2274], ["C", "2i", 0.0258, 0.4839, 0.327], ["C", "2i", 0.0405, 0.7792, 0.1376], ["C", "2i", 0.1403, 0.4444, 0.6632], ["C", "2i", 0.1588, 0.7277, 0.8426], ["C", "2i", 0.1966, 0.9915, 0.3051], ["C", "2i", 0.2179, 0.7372, 0.1225], ["C", "2i", 0.2185, 0.5499, 0.4033], ["C", "2i", 0.3126, 0.5181, 0.7414], ["C", "2i", 0.3252, 0.6602, 0.8312], ["C", "2i", 0.3794, 0.9556, 0.2922], ["C", "2i", 0.388, 0.8266, 0.2011], ["C", "2i", 0.435, 0.9553, 0.6268], ["C", "2i", 0.4852, 0.2656, 0.0873], ["H", "2i", 0.1179, 0.0732, 0.7625], ["H", "2i", 0.1436, 0.2963, 0.2267], ["H", "2i", 0.1337, 0.7714, 0.4949], ["H", "2i", 0.1632, 0.8364, 0.9126], ["H", "2i", 0.2259, 0.2297, 0.593], ["H", "2i", 0.1849, 0.0868, 0.3761], ["H", "2i", 0.2198, 0.6361, 0.0514], ["H", "2i", 0.3527, 0.1805, 0.1163], ["H", "2i", 0.4402, 0.4648, 0.7297], ["H", "2i", 0.4494, 0.3924, 0.0652], ["H", "2i", 0.4993, 0.833, 0.9822], ["H", "2i", 0.4981, 0.3092, 0.4334], ["H", "2i", 0.53, 0.7984, 0.1921], ["O", "2i", 0.1314, 0.3029, 0.5778], ["O", "2i", 0.2972, 0.0321, 0.6205], ["O", "2i", 0.3551, 0.4739, 0.3928], ["N", "2i", 0.2399, 0.7014, 0.4858], ["N", "2i", 0.4173, 0.7837, 0.5578], ["F", "2i", 0.1259, 0.3047, 0.9387]], "relaxed_in": "r²SCAN+rVV10", "starting_structure": "a measured one from the Crystallography Open Database"}, "values": {"band_gap_eV": 3.96, "gap_type": "indirect", "valence_top_at": "zone-boundary point k = (0.5, −0.5, 0.5)", "conduction_bottom_at": "near k = (0.33, 0.08, 0.26)", "least_direct_gap_eV": 4.01, "least_direct_gap_at": "near k = (0.33, 0, −0.62)", "band_gap_with_spin_orbit_eV": 3.96}, "ground_state": {"method": "r²SCAN+rVV10", "program": "dft", "energy_above_hull_meV_per_atom": 235, "band_gap_eV": 3.16, "magnetic_order": "none"}, "notes_on_the_results": {"notes": ["Spin–orbit coupling doesn't change the gap in r²SCAN on this structure, and so is taken not to change HSE06's.", "The remaining notes are on the crystal's structure and ground state.", "Its volume ends 6% smaller than in the measured structure from which it began. The calculation leaves out thermal and zero-point expansion."]}, "run_times": {"this_property": ["HSE06 single point with band energies (68 atoms, 12 k-points, bands at 8 k-points): 60 s on 32 vCPUs (Intel Xeon).", "r²SCAN single point, 2 runs (68 atoms): 6 s (18 k-points) and 20 s (80 k-points) on 16 vCPUs (AMD EPYC).", "r²SCAN single point with band energies, 3 runs (68 atoms, 18 k-points): from 16 s (bands at 15 k-points) to 37 s (bands at 38 k-points) on 16 vCPUs, summing to 72 s.", "r²SCAN+SOC single point with band energies (68 atoms, 18 k-points, with a search for the band edges over many further k-points): 25 s on 16 vCPUs (AMD EPYC).", "Together these used 65 vCPU-minutes.", "Of these, the runs added for a study of the band edges with spin–orbit coupling (methods run: r²SCAN, r²SCAN+SOC) used 33 vCPU-minutes.", "A calculation may also rest on runs that weren't added for it."]}}